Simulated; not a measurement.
{"series": "ZrO2 with n Al on cation sites, n Gd on cation sites and n anion vacancies, in a cell of 32 formula units, stress-free", "what_changes": "the number n", "about": "These values are gathered from the members' own records, and the series may have further members that aren't given here. A pair of members is compared in the methods that have both. The methods disagree on it if two put it in opposite orders, each by more than any stated margin, and it's otherwise too close to tell if one is within that margin. Signs are counted likewise. A percentage is null where the mean size is within the margin. Agreement between methods doesn't show that they're right.", "quantities": [{"quantity": "the monoclinic (P2₁/c) phase's energy over the polar phase's, in meV per formula unit", "methods_and_checks": ["DFT, from structures that the learned potential PET-MAD proposed. Each semilocal functional has its own relaxations, and any other method is a single point on those of r²SCAN+rVV10. The nearest checks against measurements follow, for r²SCAN+rVV10. The tetragonal phase's energy over the monoclinic's at 0 K, against the heats of that change in hot HfO2 and ZrO2: 28% too high on 2 values (mark 30%); the change is 98% off. This missed our marks. Whether the dopants with which one lab found a high remanent polarisation (Y, La, Sr, Ba, Nd, Sm and Er) favour polar over monoclinic HfO2, at 6.25%, more than those with a low one (Al, Ga, In, Mg, Co and Ni): 42 of 42 pairs go the right way. This met our marks. The order within either group wasn't tested. Which way HfO2's phases move with more Y, Sr, Ba, Mg or Ce, against experiment: 5 of 6 go the right way. This met our marks. The wrong one is Mg's."], "members": [{"member": "n = 0 (Zr32O64)", "r²SCAN+rVV10": -34.2, "r²SCAN": -50.4, "PBEsol": -52.7, "LDA": -39.5, "HSE06": -62.7, "RPA@r²SCAN": -39.3}, {"member": "n = 1 (Zr30AlGdO63)", "r²SCAN+rVV10": -31.9, "r²SCAN": -43.6, "PBEsol": -48.6, "LDA": -38.1, "HSE06": -53.4}, {"member": "n = 2 (Zr28Al2Gd2O62)", "note": "Its own record lists a doubt. Of two searches for the stress-free polar phase, before any neutral vacancy was added, the less distorted cell was kept, which lay 14% of the way to another phase or variant. The other, at 27%, was 7 meV per formula unit lower in r²SCAN+rVV10.", "r²SCAN": -46.7, "PBEsol": -49.8, "LDA": -39.6, "HSE06": -56.2}]}, {"quantity": "the tetragonal (P4₂/nmc) phase's energy over the polar phase's, in meV per formula unit", "methods_and_checks": ["DFT, from structures that the learned potential PET-MAD proposed. Each semilocal functional has its own relaxations, and any other method is a single point on those of r²SCAN+rVV10. The nearest checks against measurements follow, for r²SCAN+rVV10. The tetragonal phase's energy over the monoclinic's at 0 K, against the heats of that change in hot HfO2 and ZrO2: 28% too high on 2 values (mark 30%); the change is 98% off. This missed our marks. Whether the dopants with which one lab found a high remanent polarisation (Y, La, Sr, Ba, Nd, Sm and Er) favour polar over monoclinic HfO2, at 6.25%, more than those with a low one (Al, Ga, In, Mg, Co and Ni): 42 of 42 pairs go the right way. This met our marks. The order within either group wasn't tested. Which way HfO2's phases move with more Y, Sr, Ba, Mg or Ce, against experiment: 5 of 6 go the right way. This met our marks. The wrong one is Mg's."], "members": [{"member": "n = 0 (Zr32O64)", "r²SCAN+rVV10": 26.8, "r²SCAN": 30.4, "PBEsol": 26.0, "LDA": 10.1, "HSE06": 31.7, "RPA@r²SCAN": 24.3}, {"member": "n = 1 (Zr30AlGdO63)", "r²SCAN+rVV10": -11.0, "r²SCAN": -4.5, "PBEsol": -8.8, "LDA": -26.5, "HSE06": -1.9}, {"member": "n = 2 (Zr28Al2Gd2O62)", "note": "Its own record lists a doubt. Of two searches for the stress-free polar phase, before any neutral vacancy was added, the less distorted cell was kept, which lay 14% of the way to another phase or variant. The other, at 27%, was 7 meV per formula unit lower in r²SCAN+rVV10.", "r²SCAN": -53.9, "PBEsol": -58.8, "LDA": -80.5, "HSE06": -53.5}]}, {"quantity": "the polar phase's gap, in eV", "methods_and_checks": ["DFT, from structures that the learned potential PET-MAD proposed. Each semilocal functional has its own relaxations, and any other method is a single point on those of r²SCAN+rVV10. The gap counts a defect's level. The nearest checks against measurements follow. The HSE06 gap, against a film of Hf0.5Zr0.5O2: 6% too high on 1 value (mark 10%). This met our marks."], "members": [{"member": "n = 0 (Zr32O64)", "r²SCAN+rVV10": 4.4, "r²SCAN": 4.4, "PBEsol": 3.87, "LDA": 3.9, "HSE06": 5.52, "G₀W₀@r²SCAN": 5.76}, {"member": "n = 1 (Zr30AlGdO63)", "r²SCAN+rVV10": 4.04, "r²SCAN": 4.11, "PBEsol": 3.61, "LDA": 3.58, "HSE06": 5.19}, {"member": "n = 2 (Zr28Al2Gd2O62)", "note": "Its own record lists a doubt. Of two searches for the stress-free polar phase, before any neutral vacancy was added, the less distorted cell was kept, which lay 14% of the way to another phase or variant. The other, at 27%, was 7 meV per formula unit lower in r²SCAN+rVV10.", "r²SCAN+rVV10": 3.8, "r²SCAN": 3.89, "PBEsol": 3.39, "LDA": 3.32, "HSE06": 4.9}], "agreement": {"margin": 0.03, "all methods": {"on_each_member's_sign": {"agree": 3, "disagree": 0}, "on_each_pair's_order": {"agree": 3, "disagree": 0}}, "r²SCAN against r²SCAN+rVV10": {"on_each_member's_sign": {"agree": 3, "disagree": 0}, "on_each_pair's_order": {"agree": 3, "disagree": 0}, "mean_difference": 0.0533, "mean_absolute_difference_as_percent_of_the_mean_size": 1.3, "mean_absolute_difference_in_changes_between_members_as_percent_of_their_mean_size": 15.0}, "PBEsol against r²SCAN+rVV10": {"on_each_member's_sign": {"agree": 3, "disagree": 0}, "on_each_pair's_order": {"agree": 3, "disagree": 0}, "mean_difference": -0.457, "mean_absolute_difference_as_percent_of_the_mean_size": 11.2, "mean_absolute_difference_in_changes_between_members_as_percent_of_their_mean_size": 20.0}, "LDA against r²SCAN+rVV10": {"on_each_member's_sign": {"agree": 3, "disagree": 0}, "on_each_pair's_order": {"agree": 3, "disagree": 0}, "mean_difference": -0.48, "mean_absolute_difference_as_percent_of_the_mean_size": 11.8, "mean_absolute_difference_in_changes_between_members_as_percent_of_their_mean_size": 6.7}, "HSE06 against r²SCAN+rVV10": {"on_each_member's_sign": {"agree": 3, "disagree": 0}, "on_each_pair's_order": {"agree": 3, "disagree": 0}, "mean_difference": 1.12, "mean_absolute_difference_as_percent_of_the_mean_size": 27.5, "mean_absolute_difference_in_changes_between_members_as_percent_of_their_mean_size": 8.3}}}, {"quantity": "the barrier to uniform reversal by the tetragonal structure, in meV per formula unit", "methods_and_checks": ["DFT, from structures that the learned potential PET-MAD proposed. Each semilocal functional has its own relaxations, and any other method is a single point on those of r²SCAN+rVV10. A barrier is its top over the starting state, so it leaves out the larger climb from any lower structure on the way. Barriers have no measured values. The nearest checks against measurements follow, for r²SCAN+rVV10. The steepest slope of a uniform reversal's energy against its polarisation, on the route where it's least, against the coercive fields along c of (111) HfO2 films with Ce, Y or Zr: 7.7 times as large on 5 values (mark 50%). This missed our marks. Films switch by nuclei and moving walls."], "members": [{"member": "n = 0 (Zr32O64)", "r²SCAN+rVV10": 42.2, "r²SCAN": 40.8, "PBEsol": 41.5, "LDA": 39.0, "HSE06": 41.1, "RPA@r²SCAN": 45.6}, {"member": "n = 1 (Zr30AlGdO63)", "r²SCAN+rVV10": 21.0, "r²SCAN": 25.8, "PBEsol": 21.2, "LDA": 18.5, "HSE06": 21.9}, {"member": "n = 2 (Zr28Al2Gd2O62)", "note": "No value, as the reversed state relaxed to a structure nearer to the tetragonal phase."}], "agreement": {"margin": 2.0, "all methods": {"on_each_member's_sign": {"agree": 2, "disagree": 0}, "on_each_pair's_order": {"agree": 1, "disagree": 0}}, "r²SCAN against r²SCAN+rVV10": {"on_each_member's_sign": {"agree": 2, "disagree": 0}, "on_each_pair's_order": {"agree": 1, "disagree": 0}, "mean_difference": 1.7, "mean_absolute_difference_as_percent_of_the_mean_size": 9.8, "mean_absolute_difference_in_changes_between_members_as_percent_of_their_mean_size": 29.2}, "PBEsol against r²SCAN+rVV10": {"on_each_member's_sign": {"agree": 2, "disagree": 0}, "on_each_pair's_order": {"agree": 1, "disagree": 0}, "mean_difference": -0.25, "mean_absolute_difference_as_percent_of_the_mean_size": 1.4, "mean_absolute_difference_in_changes_between_members_as_percent_of_their_mean_size": 4.2}, "LDA against r²SCAN+rVV10": {"on_each_member's_sign": {"agree": 2, "disagree": 0}, "on_each_pair's_order": {"agree": 1, "disagree": 0}, "mean_difference": -2.85, "mean_absolute_difference_as_percent_of_the_mean_size": 9.0, "mean_absolute_difference_in_changes_between_members_as_percent_of_their_mean_size": 3.3}, "HSE06 against r²SCAN+rVV10": {"on_each_member's_sign": {"agree": 2, "disagree": 0}, "on_each_pair's_order": {"agree": 1, "disagree": 0}, "mean_difference": -0.1, "mean_absolute_difference_as_percent_of_the_mean_size": 3.2, "mean_absolute_difference_in_changes_between_members_as_percent_of_their_mean_size": 9.4}}}, {"quantity": "the barrier to uniform reversal across the cation planes, in meV per formula unit", "methods_and_checks": ["DFT, from structures that the learned potential PET-MAD proposed. Each semilocal functional has its own relaxations, and any other method is a single point on those of r²SCAN+rVV10. A barrier is its top over the starting state, so it leaves out the larger climb from any lower structure on the way. Barriers have no measured values. The nearest checks against measurements follow, for r²SCAN+rVV10. The steepest slope of a uniform reversal's energy against its polarisation, on the route where it's least, against the coercive fields along c of (111) HfO2 films with Ce, Y or Zr: 7.7 times as large on 5 values (mark 50%). This missed our marks. Films switch by nuclei and moving walls."], "members": [{"member": "n = 0 (Zr32O64)", "r²SCAN+rVV10": 129.1, "r²SCAN": 142.4, "PBEsol": 134.8, "LDA": 130.7, "HSE06": 163.8, "RPA@r²SCAN": 144.0}, {"member": "n = 1 (Zr30AlGdO63)", "r²SCAN+rVV10": 115.7, "r²SCAN": 128.9, "PBEsol": 118.6, "LDA": 113.9, "HSE06": 147.7}, {"member": "n = 2 (Zr28Al2Gd2O62)", "note": "No value, as the reversed state relaxed to a structure nearer to the tetragonal phase."}], "agreement": {"margin": 2.0, "all methods": {"on_each_member's_sign": {"agree": 2, "disagree": 0}, "on_each_pair's_order": {"agree": 1, "disagree": 0}}, "r²SCAN against r²SCAN+rVV10": {"on_each_member's_sign": {"agree": 2, "disagree": 0}, "on_each_pair's_order": {"agree": 1, "disagree": 0}, "mean_difference": 13.3, "mean_absolute_difference_as_percent_of_the_mean_size": 10.8, "mean_absolute_difference_in_changes_between_members_as_percent_of_their_mean_size": 0.7}, "PBEsol against r²SCAN+rVV10": {"on_each_member's_sign": {"agree": 2, "disagree": 0}, "on_each_pair's_order": {"agree": 1, "disagree": 0}, "mean_difference": 4.3, "mean_absolute_difference_as_percent_of_the_mean_size": 3.5, "mean_absolute_difference_in_changes_between_members_as_percent_of_their_mean_size": 20.9}, "LDA against r²SCAN+rVV10": {"on_each_member's_sign": {"agree": 2, "disagree": 0}, "on_each_pair's_order": {"agree": 1, "disagree": 0}, "mean_difference": -0.1, "mean_absolute_difference_as_percent_of_the_mean_size": 1.4, "mean_absolute_difference_in_changes_between_members_as_percent_of_their_mean_size": 25.4}, "HSE06 against r²SCAN+rVV10": {"on_each_member's_sign": {"agree": 2, "disagree": 0}, "on_each_pair's_order": {"agree": 1, "disagree": 0}, "mean_difference": 33.4, "mean_absolute_difference_as_percent_of_the_mean_size": 27.2, "mean_absolute_difference_in_changes_between_members_as_percent_of_their_mean_size": 20.1}}}, {"quantity": "the barrier on the lowest free path found, in meV per formula unit", "methods_and_checks": ["DFT, from structures that the learned potential PET-MAD proposed. Each semilocal functional has its own relaxations, and any other method is a single point on those of r²SCAN+rVV10. A barrier is its top over the starting state, so it leaves out the larger climb from any lower structure on the way. On a free path the rows of atoms needn't reverse in step, so its barrier depends on the cell's size. The main method is r²SCAN+rVV10. The other methods have only the saddle that is highest in the main one. Barriers have no measured values. The nearest checks against measurements follow, for r²SCAN+rVV10. The steepest slope of a uniform reversal's energy against its polarisation, on the route where it's least, against the coercive fields along c of (111) HfO2 films with Ce, Y or Zr: 7.7 times as large on 5 values (mark 50%). This missed our marks. Films switch by nuclei and moving walls."], "members": [{"member": "n = 0 (Zr32O64)", "note": "Its rows are in step at its top.", "r²SCAN+rVV10": 42.2, "r²SCAN": 40.8, "PBEsol": 41.6, "LDA": 38.3, "HSE06": 40.9}, {"member": "n = 1 (Zr30AlGdO63)", "r²SCAN+rVV10": 13.5, "r²SCAN": 13.4, "PBEsol": 14.6, "LDA": 10.5, "HSE06": 13.6}, {"member": "n = 2 (Zr28Al2Gd2O62)", "note": "No value, for a reason that its own record gives."}], "agreement": {"margin": 2.0, "all methods": {"on_each_member's_sign": {"agree": 2, "disagree": 0}, "on_each_pair's_order": {"agree": 1, "disagree": 0}}, "r²SCAN against r²SCAN+rVV10": {"on_each_member's_sign": {"agree": 2, "disagree": 0}, "on_each_pair's_order": {"agree": 1, "disagree": 0}, "mean_difference": -0.75, "mean_absolute_difference_as_percent_of_the_mean_size": 2.7, "mean_absolute_difference_in_changes_between_members_as_percent_of_their_mean_size": 4.5}, "PBEsol against r²SCAN+rVV10": {"on_each_member's_sign": {"agree": 2, "disagree": 0}, "on_each_pair's_order": {"agree": 1, "disagree": 0}, "mean_difference": 0.25, "mean_absolute_difference_as_percent_of_the_mean_size": 3.1, "mean_absolute_difference_in_changes_between_members_as_percent_of_their_mean_size": 5.9}, "LDA against r²SCAN+rVV10": {"on_each_member's_sign": {"agree": 2, "disagree": 0}, "on_each_pair's_order": {"agree": 1, "disagree": 0}, "mean_difference": -3.45, "mean_absolute_difference_as_percent_of_the_mean_size": 12.4, "mean_absolute_difference_in_changes_between_members_as_percent_of_their_mean_size": 3.1}, "HSE06 against r²SCAN+rVV10": {"on_each_member's_sign": {"agree": 2, "disagree": 0}, "on_each_pair's_order": {"agree": 1, "disagree": 0}, "mean_difference": -0.6, "mean_absolute_difference_as_percent_of_the_mean_size": 2.5, "mean_absolute_difference_in_changes_between_members_as_percent_of_their_mean_size": 4.9}}}, {"quantity": "the polarisation that reverses by the tetragonal structure, in μC/cm²", "methods_and_checks": ["DFT, from structures that the learned potential PET-MAD proposed. Each semilocal functional has its own relaxations, and any other method is a single point on those of r²SCAN+rVV10. The nearest checks against measurements follow, for r²SCAN+rVV10. The polarisation by the tetragonal route, against spontaneous ones inferred from Y-doped HfO2 films: 12% off on 3 values (mark 20%). This met our marks. That polarisation, against √3 times the remanent one of (111) HfO2 films with Ce, Y or Zr: 2.1 times as large on 5 values (mark 20%); the changes are 46% off; 2 of 2 go the right way. This missed our marks. A remanent value counts only the part of a film that is polar and switches."], "members": [{"member": "n = 0 (Zr32O64)", "r²SCAN+rVV10": 53.7, "r²SCAN": 51.7, "PBEsol": 54.5, "LDA": 56.4}, {"member": "n = 1 (Zr30AlGdO63)", "r²SCAN+rVV10": 43.8, "r²SCAN": 41.6, "PBEsol": 45.1, "LDA": 46.8}, {"member": "n = 2 (Zr28Al2Gd2O62)", "note": "No value, as the reversed state relaxed to a structure nearer to the tetragonal phase."}], "agreement": {"margin": 0.3, "all methods": {"on_each_member's_sign": {"agree": 2, "disagree": 0}, "on_each_pair's_order": {"agree": 1, "disagree": 0}}, "r²SCAN against r²SCAN+rVV10": {"on_each_member's_sign": {"agree": 2, "disagree": 0}, "on_each_pair's_order": {"agree": 1, "disagree": 0}, "mean_difference": -2.1, "mean_absolute_difference_as_percent_of_the_mean_size": 4.3, "mean_absolute_difference_in_changes_between_members_as_percent_of_their_mean_size": 2.0}, "PBEsol against r²SCAN+rVV10": {"on_each_member's_sign": {"agree": 2, "disagree": 0}, "on_each_pair's_order": {"agree": 1, "disagree": 0}, "mean_difference": 1.05, "mean_absolute_difference_as_percent_of_the_mean_size": 2.2, "mean_absolute_difference_in_changes_between_members_as_percent_of_their_mean_size": 5.1}, "LDA against r²SCAN+rVV10": {"on_each_member's_sign": {"agree": 2, "disagree": 0}, "on_each_pair's_order": {"agree": 1, "disagree": 0}, "mean_difference": 2.85, "mean_absolute_difference_as_percent_of_the_mean_size": 5.8, "mean_absolute_difference_in_changes_between_members_as_percent_of_their_mean_size": 3.0}}}, {"quantity": "the polarisation that reverses across the cation planes, in μC/cm²", "methods_and_checks": ["DFT, from structures that the learned potential PET-MAD proposed. Each semilocal functional has its own relaxations, and any other method is a single point on those of r²SCAN+rVV10. The nearest checks against measurements follow, for r²SCAN+rVV10. The polarisation by the tetragonal route, against spontaneous ones inferred from Y-doped HfO2 films: 12% off on 3 values (mark 20%). This met our marks. That polarisation, against √3 times the remanent one of (111) HfO2 films with Ce, Y or Zr: 2.1 times as large on 5 values (mark 20%); the changes are 46% off; 2 of 2 go the right way. This missed our marks. A remanent value counts only the part of a film that is polar and switches."], "members": [{"member": "n = 0 (Zr32O64)", "r²SCAN+rVV10": 66.5, "r²SCAN": 67.8, "PBEsol": 66.2, "LDA": 66.1}, {"member": "n = 1 (Zr30AlGdO63)", "r²SCAN+rVV10": 69.9, "r²SCAN": 71.4, "PBEsol": 69.6, "LDA": 69.3}, {"member": "n = 2 (Zr28Al2Gd2O62)", "note": "No value, as the reversed state relaxed to a structure nearer to the tetragonal phase."}], "agreement": {"margin": 0.3, "all methods": {"on_each_member's_sign": {"agree": 2, "disagree": 0}, "on_each_pair's_order": {"agree": 1, "disagree": 0}}, "r²SCAN against r²SCAN+rVV10": {"on_each_member's_sign": {"agree": 2, "disagree": 0}, "on_each_pair's_order": {"agree": 1, "disagree": 0}, "mean_difference": 1.4, "mean_absolute_difference_as_percent_of_the_mean_size": 2.1, "mean_absolute_difference_in_changes_between_members_as_percent_of_their_mean_size": 5.9}, "PBEsol against r²SCAN+rVV10": {"on_each_member's_sign": {"agree": 2, "disagree": 0}, "on_each_pair's_order": {"agree": 1, "disagree": 0}, "mean_difference": -0.3, "mean_absolute_difference_as_percent_of_the_mean_size": 0.4, "mean_absolute_difference_in_changes_between_members_as_percent_of_their_mean_size": 0.0}, "LDA against r²SCAN+rVV10": {"on_each_member's_sign": {"agree": 2, "disagree": 0}, "on_each_pair's_order": {"agree": 1, "disagree": 0}, "mean_difference": -0.5, "mean_absolute_difference_as_percent_of_the_mean_size": 0.7, "mean_absolute_difference_in_changes_between_members_as_percent_of_their_mean_size": 5.9}}}]}